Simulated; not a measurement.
{"material": "amorphous SiO₂/largely crystalline HfO₂ with an oxide layer of Ag", "family": "dipole layers between amorphous silica and largely crystalline hafnia", "design": {"dopant": "Ag", "codopant": null, "share": 50}, "added_cations_1e14_per_cm2": {"Ag": 7.26}, "method": "Learned potentials made this structure. NEP89 quenched the two films, and PET-MAD relaxed them, and then, with every mass set to 25 u, melted the middle of the stack at 5000 K, held it at 3200 K for 4.5 ps, cooled it to 1400 K in 9 ps and then to 100 K, and relaxed it. r²SCAN at 500 eV (PAW, Γ point, dipole correction) then relaxed it for up to 12 steps, towards 0.12 eV/Å. Atoms tagged 0 stayed where the potentials put them, and those tagged 2 moved as one body. The undoped stacks' and crystalline oxides' values were calculated beforehand in the DFT code, with the same PAW files. A threshold shift is the vacuum step of a blank, which is the same stack with a layer of HfO₂, less this stack's.", "check_against_measurements": "This method missed its check: for six elements, differences between mean shifts were 0.32 V off, where 0.25 was allowed and predicting no change gives 0.44. That supports a large change's direction, and not its size. The other quantities are unchecked. No measured shift was compared for Ag.", "limits": "There is no silicon channel, gate metal or fixed charge, and the layer was put at the interface by hand. The potentials have no explicit long-range electrostatics. PET-MAD's energies favour large dipoles more than r²SCAN's do, so it probably exaggerates differences between layers. The slab's free faces can set its gap. The melt's height is fixed by an assumed volume for each oxide, which the added thickness mostly repeats.", "note": "This is one small glass. Its step scatters from glass to glass by 0.6 to 1.2 V, depending on the layer, so only the mean of many is a prediction. A state's shares are as the DFT code divides it among the atoms, and another division would give other shares.", "zero_of_the_shifts": "The blank only adds HfO₂ to HfO₂, which should shift nothing, yet its vacuum step lies 0.26 ± 0.05 V from that of the stack with no layer, for an unknown cause. So the zero of these shifts is unsure by about that much, and those from the blank were mostly more negative than the measured ones.", "threshold_shift_of_all_cells_V": {"mean": -0.943, "standard_error": 0.082, "cells": 121, "mean_from_the_stack_with_no_layer": -0.669}, "r2SCAN": {"vacuum_step_hafnia_less_silica_eV": -0.965, "slab_gap_eV": 1.461, "highest_filled_state_shares": {"Si": 0.02, "O": 0.38, "Hf": 0.01, "Ag": 0.6}, "lowest_empty_state_shares": {"Si": 0.02, "O": 0.34, "Hf": 0.03, "Ag": 0.62}, "threshold_shift_V": -0.563, "largest_force_left_eV_per_angstrom": 0.095, "dopants": {"Ag": {"effective_coordination_number": 2.38, "oxygen_bond_angstrom": 2.22, "share_of_its_oxygens_on_Si": 0.64, "share_of_its_oxygens_on_Hf": 0.43}}, "Si_O_Si_bridges": 44, "oxygens_on_one_Si": 8, "O_O_bonds": 0}, "structure_from_the_learned_potentials": {"cell_angstrom": [10.5, 10.5, 29.0], "elements": "Si O O O O O O O O O Si O Si O O Si Si Si O O O O Si O O O O O Si O O Si O O O Si Si O O O O O O O O Si O Si O O Si Si Si O Si Si Si Si O O Si O O Si O O O Si O O Si O O O Hf Hf Hf O O Hf Hf O O O O Hf O O O Hf O O Hf O O O Hf O O Hf Hf Hf O Hf O O O O Hf O Hf O O O Hf Hf O O O O Hf O Hf O Hf O O O O Hf O O O O O O O Hf O O O O Hf Hf Ag O Ag Ag O Ag Ag O Ag O Ag Ag", "tags": "101111111000101100001001001001001111110001001000101111111000110011000111211211111111222211121212121221211221222221112122212122121222112111211222111111111111", "positions_angstrom": [[5.826, 4.83, 12.145], [1.604, 3.578, 8.852], [9.025, 1.616, 9.85], [0.433, 2.904, 11.031], [7.009, 5.945, 12.412], [8.088, 9.709, 10.068], [6.821, 0.644, 11.96], [5.621, 4.754, 10.546], [5.538, 9.196, 10.74], [5.848, 6.997, 9.215], [1.526, 3.075, 7.319], [8.261, 9.441, 5.588], [6.278, 1.812, 12.993], [1.726, 1.472, 7.254], [9.654, 6.728, 12.22], [0.504, 7.691, 12.132], [8.939, 3.014, 6.234], [4.393, 4.19, 7.261], [9.164, 0.213, 7.711], [5.529, 4.785, 6.203], [4.198, 0.865, 10.665], [5.599, 0.946, 6.417], [9.341, 0.075, 6.094], [1.995, 7.0, 12.605], [7.541, 5.536, 7.773], [2.897, 3.779, 6.656], [2.216, 0.926, 12.635], [0.413, 10.182, 5.832], [8.28, 0.438, 9.032], [0.602, 8.196, 10.549], [4.138, 5.215, 8.494], [7.196, 8.347, 6.22], [1.859, 5.085, 11.092], [7.584, 8.458, 12.196], [0.706, 0.313, 10.263], [10.217, 1.445, 10.947], [1.358, 9.415, 9.746], [4.29, 5.284, 12.708], [1.435, 9.415, 8.072], [3.192, 10.084, 6.184], [8.231, 4.339, 5.531], [6.715, 1.371, 14.456], [5.116, 2.912, 7.957], [6.744, 0.899, 8.747], [8.21, 6.773, 10.104], [7.1, 5.345, 6.213], [7.702, 2.66, 7.258], [7.386, 6.855, 8.716], [2.886, 9.22, 10.263], [7.171, 6.848, 5.533], [1.741, 3.612, 10.46], [4.835, 5.906, 9.725], [3.439, 1.598, 11.875], [6.451, 3.386, 12.569], [4.304, 9.927, 9.988], [8.119, 6.952, 11.726], [6.99, 9.681, 11.267], [1.708, 10.411, 6.815], [7.702, 8.119, 7.75], [9.097, 1.572, 5.443], [7.472, 4.59, 16.438], [7.972, 4.081, 15.059], [4.488, 10.1, 8.413], [6.295, 1.896, 7.555], [0.367, 8.816, 13.243], [9.654, 1.265, 12.427], [5.653, 8.899, 6.238], [4.717, 10.113, 6.804], [10.487, 3.394, 6.745], [3.072, 2.975, 11.124], [2.998, 5.966, 11.843], [3.798, 6.704, 10.653], [4.732, 5.928, 23.557], [1.178, 5.956, 19.899], [5.106, 6.041, 18.127], [6.17, 9.431, 22.031], [0.086, 2.216, 17.945], [8.734, 4.953, 17.482], [1.163, 7.671, 17.937], [7.836, 0.673, 19.399], [2.586, 7.651, 19.419], [4.614, 1.743, 13.034], [6.481, 2.471, 19.907], [6.417, 5.816, 19.721], [2.29, 5.93, 23.506], [0.92, 2.43, 22.025], [9.982, 9.429, 23.557], [5.056, 0.68, 21.739], [3.91, 7.603, 17.834], [5.166, 2.388, 18.322], [9.248, 0.494, 17.866], [10.304, 7.68, 21.743], [5.155, 9.457, 18.093], [5.057, 7.678, 21.744], [3.716, 9.425, 19.569], [10.306, 4.18, 21.741], [10.382, 9.363, 18.389], [2.29, 2.43, 23.499], [6.403, 7.795, 18.007], [8.836, 4.178, 23.134], [6.173, 2.429, 22.035], [7.849, 4.197, 19.409], [9.982, 5.929, 23.557], [7.791, 7.717, 19.44], [6.446, 0.678, 17.947], [5.056, 4.178, 21.743], [2.331, 0.677, 21.543], [8.963, 9.423, 19.814], [0.921, 5.93, 22.031], [2.29, 9.433, 23.504], [3.584, 4.177, 23.131], [7.541, 2.432, 23.513], [7.584, 4.175, 21.55], [6.252, 5.681, 16.377], [2.555, 4.172, 19.399], [10.377, 6.019, 18.305], [7.583, 0.685, 21.55], [6.769, 3.597, 17.627], [7.583, 7.679, 21.549], [4.731, 9.428, 23.555], [3.584, 0.678, 23.129], [4.114, 4.151, 17.898], [6.17, 5.928, 22.033], [3.736, 2.449, 19.769], [3.585, 7.678, 23.132], [7.54, 9.433, 23.504], [6.457, 9.48, 19.886], [2.334, 4.181, 21.545], [1.199, 9.41, 19.929], [8.835, 7.679, 23.133], [9.984, 2.428, 23.554], [10.304, 0.679, 21.739], [0.969, 4.213, 18.005], [1.229, 2.33, 19.788], [4.731, 2.427, 23.557], [3.953, 0.824, 17.845], [4.778, 9.316, 16.051], [2.619, 0.688, 19.464], [7.541, 5.93, 23.506], [9.003, 2.565, 19.256], [8.997, 5.912, 19.784], [2.333, 7.679, 21.549], [0.921, 9.43, 22.029], [8.836, 0.679, 23.134], [8.476, 1.585, 15.626], [1.278, 0.472, 17.89], [5.627, 7.49, 15.278], [9.157, 10.083, 13.797], [9.194, 7.735, 17.918], [4.682, 0.219, 14.608], [2.502, 9.366, 13.587], [3.664, 5.901, 19.668], [9.12, 3.157, 13.458], [0.055, 2.204, 15.998], [2.533, 10.151, 16.206], [1.082, 1.493, 14.346]]}, "structure_after_r2SCAN": {"cell_angstrom": [10.5, 10.5, 29.0], "elements": "Si O O O O O O O O O Si O Si O O Si Si Si O O O O Si O O O O O Si O O Si O O O Si Si O O O O O O O O Si O Si O O Si Si Si O Si Si Si Si O O Si O O Si O O O Si O O Si O O O Hf Hf Hf O O Hf Hf O O O O Hf O O O Hf O O Hf O O O Hf O O Hf Hf Hf O Hf O O O O Hf O Hf O O O Hf Hf O O O O Hf O Hf O Hf O O O O Hf O O O O O O O Hf O O O O Hf Hf Ag O Ag Ag O Ag Ag O Ag O Ag Ag", "tags": "101111111000101100001001001001001111110001001000101111111000110011000111211211111111222211121212121221211221222221112122212122121222112111211222111111111111", "positions_angstrom": [[5.806, 4.815, 12.15], [1.604, 3.578, 8.852], [9.03, 1.618, 9.839], [0.447, 2.861, 11.038], [7.003, 5.924, 12.419], [8.086, 9.713, 10.072], [6.833, 0.628, 12.007], [5.623, 4.753, 10.547], [5.542, 9.199, 10.75], [5.848, 6.997, 9.215], [1.526, 3.075, 7.319], [8.261, 9.441, 5.588], [6.25, 1.787, 13.041], [1.726, 1.472, 7.254], [9.649, 6.729, 12.218], [0.494, 7.694, 12.119], [8.939, 3.014, 6.234], [4.393, 4.19, 7.261], [9.164, 0.213, 7.711], [5.529, 4.785, 6.203], [4.221, 0.883, 10.63], [5.599, 0.946, 6.417], [9.341, 0.075, 6.094], [1.981, 6.993, 12.586], [7.541, 5.536, 7.773], [2.897, 3.779, 6.656], [2.204, 0.827, 12.525], [0.413, 10.182, 5.832], [8.28, 0.438, 9.032], [0.605, 8.193, 10.536], [4.138, 5.215, 8.494], [7.196, 8.347, 6.22], [1.857, 5.069, 11.079], [7.579, 8.44, 12.19], [0.725, 0.314, 10.184], [10.239, 1.406, 10.911], [1.372, 9.403, 9.736], [4.272, 5.28, 12.699], [1.435, 9.415, 8.072], [3.192, 10.084, 6.184], [8.231, 4.339, 5.531], [6.69, 1.371, 14.511], [5.116, 2.912, 7.957], [6.744, 0.899, 8.747], [8.208, 6.762, 10.103], [7.1, 5.345, 6.213], [7.702, 2.66, 7.258], [7.386, 6.855, 8.716], [2.897, 9.219, 10.268], [7.171, 6.848, 5.533], [1.746, 3.587, 10.468], [4.836, 5.903, 9.727], [3.45, 1.558, 11.867], [6.363, 3.362, 12.606], [4.314, 9.929, 9.988], [8.113, 6.932, 11.726], [6.995, 9.681, 11.279], [1.708, 10.411, 6.815], [7.702, 8.119, 7.75], [9.097, 1.572, 5.443], [7.661, 4.26, 16.397], [8.21, 3.916, 14.988], [4.488, 10.1, 8.413], [6.295, 1.896, 7.555], [0.373, 8.826, 13.22], [9.702, 1.079, 12.367], [5.653, 8.899, 6.238], [4.717, 10.113, 6.804], [10.487, 3.394, 6.745], [3.074, 2.959, 11.157], [2.987, 5.956, 11.832], [3.789, 6.696, 10.645], [4.933, 5.563, 23.5], [1.378, 5.586, 19.845], [5.273, 5.708, 18.069], [6.372, 9.066, 21.974], [0.25, 1.891, 17.929], [8.907, 4.596, 17.465], [1.331, 7.309, 17.902], [8.002, 0.304, 19.348], [2.772, 7.316, 19.348], [4.594, 1.617, 13.064], [6.655, 2.118, 19.84], [6.606, 5.446, 19.656], [2.491, 5.565, 23.449], [1.122, 2.065, 21.969], [10.184, 9.064, 23.5], [5.257, 0.316, 21.683], [4.081, 7.261, 17.742], [5.342, 2.03, 18.239], [9.395, 0.128, 17.812], [10.506, 7.315, 21.686], [5.338, 9.099, 17.968], [5.258, 7.314, 21.687], [3.906, 9.082, 19.478], [10.507, 3.816, 21.684], [10.554, 9.008, 18.337], [2.491, 2.065, 23.442], [6.583, 7.434, 17.967], [9.038, 3.813, 23.078], [6.375, 2.064, 21.979], [8.025, 3.839, 19.356], [10.184, 5.564, 23.5], [7.979, 7.354, 19.388], [6.621, 0.33, 17.89], [5.257, 3.813, 21.686], [2.533, 0.312, 21.487], [9.161, 9.06, 19.768], [1.123, 5.565, 21.974], [2.492, 9.068, 23.447], [3.785, 3.812, 23.075], [7.742, 2.067, 23.456], [7.785, 3.81, 21.493], [6.424, 5.327, 16.356], [2.754, 3.822, 19.346], [10.566, 5.661, 18.267], [7.785, 0.32, 21.494], [6.982, 3.19, 17.522], [7.784, 7.314, 21.492], [4.932, 9.064, 23.498], [3.785, 0.313, 23.072], [4.304, 3.805, 17.849], [6.372, 5.563, 21.976], [3.928, 2.086, 19.701], [3.786, 7.313, 23.076], [7.742, 9.068, 23.447], [6.654, 9.125, 19.819], [2.535, 3.816, 21.488], [1.39, 9.052, 19.87], [9.037, 7.314, 23.076], [10.186, 2.063, 23.498], [10.506, 0.314, 21.682], [1.164, 3.853, 17.953], [1.42, 1.988, 19.751], [4.933, 2.062, 23.501], [4.108, 0.479, 17.742], [5.184, 9.022, 15.945], [2.808, 0.331, 19.406], [7.742, 5.566, 23.449], [9.182, 2.202, 19.234], [9.196, 5.544, 19.751], [2.535, 7.314, 21.492], [1.122, 9.065, 21.972], [9.038, 0.314, 23.077], [8.432, 1.241, 15.789], [1.428, 0.149, 17.876], [6.121, 7.212, 15.239], [9.09, 9.945, 13.827], [9.366, 7.372, 17.874], [4.849, -0.065, 14.547], [2.583, 9.275, 13.481], [3.854, 5.565, 19.61], [9.148, 2.767, 13.537], [0.13, 1.844, 15.989], [2.602, 10.354, 15.972], [1.092, 1.326, 14.243]]}, "run_times": ["melt and quench of 2 cells with the learned potential PET-MAD, 64 runs (156 atoms): 2,082 to 5,046 s each on 4 vCPUs (AMD EPYC, Intel Xeon).", "r²SCAN relaxation, 124 runs (156 atoms): 103 to 966 s each on 16 vCPUs (AMD EPYC, Intel Xeon).", "HSE06 single point, 4 runs (156 atoms): 426 to 676 s each on 16 vCPUs (AMD EPYC, Intel Xeon)."]}